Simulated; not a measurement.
{"formula": "Np2NCl3", "space_group": "C2/m", "property": "orbital make-up of the electronic states", "method": {"name": "r²SCAN+U (U = 1 eV on Np), with Löwdin's projections of the states", "program": "dft", "known_error": "We haven't tested it with a U on an f shell, and without a U another choice of orbitals often changes a share by 10 to 60% of itself, and typically moves a centre by 0.1 eV, or by 0.3 for an early metal's d and 0.7 for a metal's p."}, "notes": ["The DFT code projects the states on free atoms' orbitals, made orthogonal by Löwdin's method, and our own script averages over energy, so counts and shares are approximate.", "A shell's centre is the mean energy of the middle 80% of its filled states, over all its element's atoms, and its marks are the means around their 10% and 90% points. Its count includes its share of the bonds, so a formally empty shell has one too.", "What a shell has below the lowest energy that is counted, as in the 2s bands of N, O and F, is left out, so its count can be short.", "Energies are from the valence-band top, and states are counted down to −12 eV. A shell may have gaps between its marks, so its centre is a mean and needn't be a level. Weight in a distant band can pull a mark far out, and the centre too.", "The U lowers the filled states of the shell that it acts on and raises the empty ones, so these figures depend on its size.", "In reality the 5f states of Np are much changed by spin–orbit coupling and by correlation, which are left out, so their figures are only a rough guide.", "The shares of the highest filled and the lowest empty state are means over any states that are degenerate with them. Those within 0.3 eV can differ, since a flatter band nearby can outweigh that state.", "The rest of the states lies in shells that aren't named, such as most elements' outer s, or in no orbital, as between the atoms. Most metals' empty p shells aren't projected on, so their neighbours' counts and shares take in part of that weight.", "The d shell of Np is wide enough to take in part of the neighbours' states, so its weight in the filled states can be too high.", "The remaining notes are on the crystal's structure and ground state.", "The ground state's moments on neptunium are the spins alone, without the orbital moments that spin–orbit coupling brings. The real moments on neptunium, and their order, may be quite different, or they may vanish.", "With spin–orbit coupling a gap in r²SCAN+U is usually too narrow, so it needn't be nearer the real one than the gap without.", "r²SCAN+U can choose the wrong magnetic order, or give one to a crystal that really has none."], "caution": "The crystal's structure or ground state is in some doubt; see the notes after the results.", "values": {"filled_shells": {"Np 6d": {"electrons_per_atom": 1.4, "centre_eV": -3.93, "lower_mark_eV": -5.6, "upper_mark_eV": -1.5}, "Np 5f": {"electrons_per_atom": 4.1, "centre_eV": -0.78, "lower_mark_eV": -2.4, "upper_mark_eV": -0.4}, "N 2p": {"electrons_per_atom": 3.9, "centre_eV": -2.73, "lower_mark_eV": -3.8, "upper_mark_eV": -1.8}, "Cl 3p": {"electrons_per_atom": 5.3, "centre_eV": -4.67, "lower_mark_eV": -5.7, "upper_mark_eV": -3.6}}, "shares_within_0.3_eV_of_the_valence_band_top_percent": {"Np 5f": 70, "Np 6d": 12, "N 2p": 10, "Cl 3p": 5, "the rest": 2}, "shares_within_0.3_eV_of_the_conduction_band_bottom_percent": {"Np 6d": 54, "Np 5f": 20, "Cl 3p": 11, "N 2p": 4, "the rest": 11}, "shares_of_the_highest_filled_state_percent": {"Np 5f": 70, "Np 6d": 13, "N 2p": 10, "Cl 3p": 6, "the rest": 1}, "shares_of_the_lowest_empty_state_percent": {"Np 6d": 55, "Np 5f": 16, "Cl 3p": 13, "N 2p": 3, "the rest": 12}}, "structure": {"cell": {"a": 16.014, "b": 4.04, "c": 10.589, "beta": 118.2}, "sites": [["Np", "4i", 0.0899, 0, 0.4521], ["Np", "4i", 0.3669, 0, 0.2072], ["N", "4i", 0.0728, 0, 0.6555], ["Cl", "4i", 0.1646, 0, 0.0173], ["Cl", "4i", 0.2746, 0, 0.3863], ["Cl", "4i", 0.4457, 0, 0.7569]], "relaxed_in": "r²SCAN+U (U = 1 eV on Np)", "starting_structure": "a calculated one from the Alexandria database"}, "ground_state": {"method": "r²SCAN+U", "program": "dft", "energy_above_hull_meV_per_atom": 0, "magnetic_order": "antiferromagnetic"}, "notes_on_the_results": {"notes": ["The remaining notes are on the crystal's structure and ground state.", "An order of the f orbitals strains the crystal by up to 0.2% and shifts atoms by up to 0.06 Å, which is averaged out in the structure that is given.", "The electrons with a U may settle in several states, and this is the lowest that a search found in this cell."]}, "run_times": {"this_property": ["r²SCAN+U single point with density of states (24 atoms, 48 k-points, 336-point k-mesh for the density of states, spin-polarised): 6.4 min on 16 vCPUs (Intel Xeon)."]}}